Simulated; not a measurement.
{"formula": "K2Ag2GeS4", "space_group": "Fddd", "property": "lattice thermal conductivity", "of": {"temperature_K": 600}, "method": {"name": "the phonons' Boltzmann equation with three-phonon, four-phonon and isotope scattering, and wave-like tunnelling between branches, on forces from r²SCAN", "program": "The DFT code, phono3py 4.13 and FourPhonon 1.3, with our own scripts for the force constants", "known_error": "In our tests near 300 K, some in PBEsol, crystals that were too anharmonic for this method or had imaginary modes came out at 0.3 to 4 times the measured value."}, "notes": ["Wavevectors q are in the reciprocal axes of the conventional cell.", "The remaining notes are on the crystal's structure and ground state.", "The crystal's relaxation began in space group C2/c with 18 atoms in the primitive cell, and ended within 0.03 Å of the higher symmetry of space group Fddd.", "r²SCAN puts Cu's and Ag's filled d levels too high, so such a compound's gap is typically 0.6 to 1.1 eV too narrow, and can close."], "caution": "Some of these results are doubtful; see the notes after them.", "structure": {"origin_choice": 2, "cell": {"a": 6.378, "b": 13.378, "c": 21.075}, "sites": [["K", "16g", 0.125, 0.125, 0.3123], ["Ag", "16g", 0.125, 0.125, 0.5516], ["Ge", "8a", 0.125, 0.125, 0.125], ["S", "32h", 0.0668, 0.273, 0.4357]], "relaxed_in": "r²SCAN", "starting_structure": "a measured one from the Crystallography Open Database"}, "values": {"conductivity_W_per_m_K": null}, "ground_state": {"method": "r²SCAN", "program": "dft", "energy_above_hull_meV_per_atom": 0, "magnetic_order": "none"}, "notes_on_the_results": {"notes": ["The conductivity isn't settled, since in displacements as large as thermal motion's at 600 K the cubic forces are 32.7% of the harmonic ones, and we trust force constants of the lattice at rest only up to 30%. The fitted force constants give no imaginary phonon.", "Its phonons' widths are on average 14.9% of their frequencies, where we trust this perturbation theory only up to 8%. Without four-phonon scattering, whose calculated rates are unsure once they are so high, the mean width would be 7.4%. The solution itself came to 0.40 W/(m K), as a mean over directions. That and the figures below may be far off, and count as no values. In our tests, crystals that were too anharmonic mostly came out at 0.4 to 0.9 times their measured conductivities, but CuI at 4 times. The force constants were fitted to the forces in 78 randomly displaced supercells, with Born charges found by perturbation theory with r²SCAN.", "By direction, the solution came to 0.49 W/(m K) along a, 0.30 along b and 0.42 along c.", "The heat capacity is 1.63 MJ/(m³ K). In displacements as large as classical thermal motion's, the cubic forces are 33% of the harmonic ones. The strongest bonds set that figure, which says little of a loosely held atom. Over all the modes, most of which carry little heat, the phonons' widths are on average 14.9% of their frequencies, and would be 7.4% without four-phonon scattering. Four-phonon collisions make 36% of the scattering of those that carry the heat.", "Half of the heat is carried by phonons below 28 cm⁻¹, and nine tenths below 260, in a spectrum that reaches 395. Half is carried by free paths of over 2.2 nm, in modes that hold 1.0% of the heat capacity. Half is carried by phonons that are faster than 1.5 km/s, and half by those that live longer than 1.7 ps. These medians follow whichever modes still carry the heat, so more scattering can raise them.", "By frequency, in steps of 50 cm⁻¹ from zero, the shares of the heat are 64, 14, 6, 1, 2, 6 and 1%, with 4% above 350. By branch, counted from the lowest at each wavevector, the first 6 carry 12, 31, 13, 2, 3 and 1%, and the other 48 together 38%.", "These are the 8 modes with the largest shares of the heat on this mesh of 324 wavevectors, each with its number of equivalent wavevectors, its frequency, speed and lifetime, and their joint share: branch 2 at q = (0, 0, 1/3), ×2, 11 cm⁻¹, 2.1 km/s, 47 ps, 8.4%; branch 2 at q = (1/9, 0, 0), ×2, 13 cm⁻¹, 2.2 km/s, 21 ps, 4.9%; branch 2 at q = (1/9, 1/3, 1/3), ×8, 22 cm⁻¹, 1.7 km/s, 5.2 ps, 2.9%; branch 2 at q = (1/9, 1/3, 0), ×4, 20 cm⁻¹, 1.8 km/s, 7.8 ps, 2.9%; branch 3 at q = (0, 0, 1/3), ×2, 16 cm⁻¹, 2.7 km/s, 8.5 ps, 2.7%; branch 3 at q = (0, 1/3, 0), ×2, 24 cm⁻¹, 2.6 km/s, 3.9 ps, 2.0%; branch 3 at q = (1/9, 0, 0), ×2, 22 cm⁻¹, 3.6 km/s, 3.1 ps, 2.0%; branch 2 at q = (0, 1/3, 1/3), ×4, 16 cm⁻¹, 1.4 km/s, 7.6 ps, 1.8%. The modes nearest Γ also stand for the longer waves that the mesh misses, so their shares, and those of the lowest frequencies, depend on the mesh. The four-phonon rates are sampled at random, so the lifetime and share of a mode that is scattered mostly that way can be far off.", "It would be 33% higher without four-phonon scattering, the same with one isotope of each element, and 1% higher by relaxation times. Tunnelling between modes gives 55% of it, or 0.22 W/(m K), which is left out of the shares of the heat above. Our own correction for the longest sound waves, which phono3py's mesh samples poorly, gives 6% of the conductivity. In grains of 100 nm, whose walls scatter every phonon, it is 0.39 W/(m K), or 98% as much. That includes 0.22 W/(m K) of tunnelling, which was calculated again with the walls' scattering added to the modes' widths. Of the heat in those grains, tunnelling aside, half is carried below 35 cm⁻¹ and nine tenths below 272, and the lowest three branches carry 51%. With tunnelling, the conductivity within such a grain is 0.48 W/(m K) along a, 0.30 along b and 0.38 along c. Tunnelling isn't calculated again for the mean values without four-phonon scattering and with one isotope of each element, but is held at 0.22 W/(m K).", "By the fitted force constants, the lowest optical mode at Γ is 30 cm⁻¹, with 57% of its kinetic energy on K and 27% on S; and the lowest mode of the waves that double the cell, at the zone-boundary point q = (0, 0, 1), is 24 cm⁻¹, moving the atoms mostly along b, with 58% of its kinetic energy on Ag, 18% on S and 15% on K. Under 40 cm⁻¹ the fit can be off by tens of cm⁻¹, and can hide a weak instability. A mode can be low because its atoms are heavy, so these shares needn't show which atom is held most loosely.", "At 600 K its phonons are strongly damped. Heat then also shifts their frequencies, which is left out, and can change the value by a third or more.", "A separate calculation of its harmonic spectrum, by frozen waves, found no imaginary mode at its own wavevectors."]}, "run_times": {"this_property": ["Drawing of randomly displaced supercells: 2 s on 4 vCPUs (AMD EPYC).", "r²SCAN single point, 82 runs: from 10 s (54 atoms, 6 k-points) to 46 s (90 atoms, 9 k-points) on 16 vCPUs, summing to 29 min.", "r²SCAN DFPT permittivity and Born charges with their ground state (18 atoms, 48 k-points, further k-points of its own for the field's response): 75 s on 16 vCPUs (AMD EPYC).", "phono3py and FourPhonon, phonon Boltzmann transport with three-phonon scattering and randomly sampled four-phonon processes, after a fit of force constants to given forces (18 atoms, 324 three-phonon q-points): 5.2 min on 16 vCPUs (AMD EPYC).", "Together these used 9.5 vCPU-hours."]}}